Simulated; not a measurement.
{"formula": "Rb3NiO2", "space_group": "P4_12_12", "property": "band gap", "method": {"name": "HSE06, without phonons or spin–orbit coupling", "program": "dft", "known_error": "In our tests on 44 magnetic insulators of 3d metals, HSE06 missed the measured gap, mostly an edge of absorption, by 0.7 eV on average, and was usually too wide."}, "notes": ["The least direct gap is taken within one spin.", "HSE06's band edges were sought on its k-mesh, at points where the ground state's bands lie at or near their edges, and where its own levels pointed to a narrower gap. So a place that symmetry doesn't fix is usually taken from those bands, and is only rough.", "Coordinates of k are in the reciprocal axes of the conventional cell.", "The remaining notes are on the crystal's structure and ground state.", "r²SCAN can choose the wrong magnetic order, or give one to a crystal that really has none."], "caution": "The crystal's structure or ground state is in some doubt; see the notes after the results.", "values": {"band_gap_eV": 2.36, "gap_type": "between opposite spins", "valence_top_at": "Γ", "conduction_bottom_at": "Γ", "least_direct_gap_eV": 2.77, "least_direct_gap_at": "near k = (0.16, 0.16, 0)", "sizes_of_the_largest_moments_within_atomic_spheres_μB": {"Ni": 0.91}}, "structure": {"cell": {"a": 6.282, "c": 14.517}, "sites": [["Rb", "4a", 0.0361, 0.0361, 0], ["Rb", "8b", 0.0164, 0.4834, 0.6249], ["Ni", "4a", 0.5027, 0.5027, 0], ["O", "8b", 0.1928, 0.2015, 0.2412]], "relaxed_in": "r²SCAN", "starting_structure": "a calculated one from the Materials Project"}, "ground_state": {"method": "r²SCAN", "program": "dft", "energy_above_hull_meV_per_atom": 0, "band_gap_eV": 0.75, "magnetic_order": "ferromagnetic", "kind_of_order_is_decided_in_this_method": false}, "notes_on_the_results": {"notes": ["The valence top is in the minority spin, and the conduction bottom in the other.", "The remaining notes are on the crystal's structure and ground state.", "The magnetic order is undecided, since the lowest states are too close to rank with confidence.", "The gap depends on the order: in r²SCAN and on the same k-points, another state, with opposed spins and no net moment, has a gap that is 0.12 eV wider."]}, "run_times": {"this_property": ["HSE06 single point with band energies, 2 runs (24 atoms, 16 k-points, spin-polarised): 66 s (bands at 1 k-point) and 84 s (bands at 3 k-points) on 16 vCPUs (AMD EPYC)."]}}